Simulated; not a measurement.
{"formula": "LiBa2OsO6", "space_group": "Fm-3m", "property": "relaxed structure and formation energy", "method": {"name": "r²SCAN", "program": "dft", "known_error": "On oxides and halides in our tests, it missed measured formation enthalpies by 0.07 eV per atom and volumes by 1% on average. Its competing phases and elements may have used any of our builds. Put on one zero, their energies agreed within 0.13 meV per atom in nine of ten, but about one magnetic run in fifty ended in another state."}, "notes": ["A learned potential took the relaxation's first steps, and DFT finished it. No distortion of lower symmetry was looked for, except any that an order of spins or orbitals brings, so the crystal may be unstable against one.", "The values with spin–orbit coupling rest on a further run, with no atom moved and the spins started along c. All the others leave it out.", "The hull is built from a list of measured and predicted phases of these elements, in the same method. Most of those were relaxed by a learned potential and then loosely by DFT, which in a few left the potential's cell as it was.", "In our tests the cohesive energies of 22 transition metals missed by 0.4 eV per atom on average, and a compound carries its elements' errors in proportion.", "The states at the Fermi level are averaged over about 0.1 eV.", "The formation energy is relative to bcc Li, bcc Ba, hcp Os and O₂ molecules.", "Our list of phases has no other structure of this formula, so none was compared.", "Without a U, r²SCAN can turn an insulating oxide or halide with moments into a metal.", "The magnetic orders were compared without spin–orbit coupling, which is strong on Os, and can change which is lowest.", "r²SCAN can give a metal moments that are too large, or that the real one lacks, and can choose the wrong order."], "values": {"formation_energy_eV_per_atom": -2.255, "energy_above_hull_meV_per_atom": 0, "cohesive_energy_eV_per_atom": 5.34, "band_gap_eV": 0.0, "states_at_fermi_level_per_eV_per_atom": 0.37, "unenhanced_sommerfeld_coefficient_mJ_per_K2_per_mol_of_atoms": 0.86, "density_g_per_cm3": 7.1, "volume_Å3_per_atom": 13.28, "magnetic_order": "ferromagnetic", "kind_of_order_is_decided_in_this_method": true, "net_moment_μB_per_formula_unit": 1.0, "formation_energy_with_spin_orbit_eV_per_atom": -2.259, "band_gap_with_spin_orbit_eV": 0.0, "states_at_fermi_level_with_spin_orbit_per_eV_per_atom": 0.35, "dimensions_of_bonding": 3, "is_polar": false, "nearest_neighbours_Å": {"Os–O": 1.89, "Li–O": 2.16, "Ba–O": 2.87}, "neighbours": {"Li": "6 O at 2.16 Å [LiO₆ octahedron]", "Ba": "12 O at 2.87 Å [BaO₁₂ cuboctahedron]", "Os": "6 O at 1.89 Å [OsO₆ octahedron]", "O": "1 Os at 1.89 Å, 1 Li at 2.16 Å and 4 Ba at 2.87 Å"}, "shortest_distances_of_other_pairs_Å": {"Li–Ba": 3.51, "Ba–Os": 3.51}, "lowest_mixture_of_other_formulas": [{"formula": "Ba11Os4O24", "space_group": "I4_1/a", "share_of_atoms": 0.52, "formation_energy_eV_per_atom": -2.364, "structure_is_from": "the Materials Project"}, {"formula": "Ba2OsO6", "space_group": "P-3m1", "share_of_atoms": 0.24, "formation_energy_eV_per_atom": -2.123, "structure_is_from": "our own calculations"}, {"formula": "Li5OsO6", "space_group": "C2/m", "share_of_atoms": 0.24, "formation_energy_eV_per_atom": -1.854, "structure_is_from": "the Materials Project"}], "energy_above_that_mixture_meV_per_atom": -71}, "measured": ["Measured at an unlisted temperature: a = 8.105 Å (Stitzer et al., Solid State Sciences 4, 311, 2002; COD 1535156). The relaxed volume is 0.2% smaller. In the measured cell, the relaxed fractional coordinates put every atom within 0.01 Å of its measured place.", "The measured magnetic order is antiferromagnetic, at low temperature (quoted by da Cruz Pinha Barbosa et al., Chemistry of Materials, 2022).", "The measured Néel temperature is about 8 K (quoted by da Cruz Pinha Barbosa et al., Chemistry of Materials, 2022).", "The measured Weiss temperature is −40.5 K, from the magnetic susceptibility (quoted by Chen et al., arXiv:1009.5115, 2010).", "Another published value of the Weiss temperature is −55.7 K, from the high-temperature magnetic susceptibility, on a polycrystal (da Cruz Pinha Barbosa et al., Chemistry of Materials, 2022).", "A real order can be non-collinear, or repeat over a longer distance than any of the few arrangements that are calculated.", "Measured: volume 13.31 Å³/atom (diffraction)."], "structure": {"cell": {"a": 8.099}, "sites": [["Li", "4a", 0, 0, 0], ["Ba", "8c", 0.25, 0.25, 0.25], ["Os", "4b", 0.5, 0.5, 0.5], ["O", "24e", 0.2669, 0, 0]], "relaxed_in": "r²SCAN", "before_relaxation": {"source": "a measured one from the Crystallography Open Database", "space_group": "Fm-3m", "cell": {"a": 8.105}, "sites": [["Li", "4a", 0, 0, 0], ["Ba", "8c", 0.25, 0.25, 0.25], ["Os", "4b", 0.5, 0.5, 0.5], ["O", "24e", 0.267, 0, 0]]}}, "notes_on_the_results": {"notes": ["Through its 6 O, Li shares faces with 8 Ba, and corners with 6 Os. Through its 12 O, Ba shares faces with 4 Li, 6 Ba and 4 Os, and corners with 12 Ba. Through its 6 O, Os shares faces with 8 Ba, and corners with 6 Li.", "The relaxed crystal is itself among the listed phases, one from the Materials Project, and the Materials Project or the COD lists a sample in its space group."]}, "run_times": {"relaxation_and_ground_state": ["r²SCAN single point, 14 runs: from 7 s (10 atoms, 256 k-points, spin-polarised, light settings) to 26 s (20 atoms, 108 k-points, spin-polarised, light settings) on 4 vCPUs, summing to 3.0 min.", "r²SCAN single point, 3 runs (spin-polarised): from 10 s (40 atoms, 64 k-points, light settings) to 28 s (40 atoms, 256 k-points) on 16 vCPUs (AMD EPYC), summing to 60 s.", "r²SCAN relaxation, 4 runs (spin-polarised): from 8 s (10 atoms, 7×7×7 k-mesh, 5 steps) to 41 s (40 atoms, 256 k-points, 3 steps) on 16 vCPUs (AMD EPYC), summing to 78 s.", "r²SCAN single point with band energies (10 atoms, 9×9×9 k-mesh, bands at 72 k-points, spin-polarised): 11 s on 16 vCPUs (AMD EPYC).", "r²SCAN single point with band energies (10 atoms, 9×9×9 k-mesh, bands at 5 k-points, spin-polarised): 13 s on 4 vCPUs (AMD EPYC).", "r²SCAN single point with density of states (10 atoms, 5×5×5 k-mesh, 10×10×10 k-mesh for the density of states, spin-polarised): 16 s on 4 vCPUs (AMD EPYC).", "r²SCAN+SOC single point with density of states (10 atoms, 5×5×5 k-mesh, 10×10×10 k-mesh for the density of states): 35 s on 16 vCPUs (AMD EPYC).", "Together these used 63 vCPU-minutes."]}}